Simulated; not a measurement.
{"title": "The residual resistivity of VSi2 (C40) with vacancies on sites of Si, 3.2 for each 100 of all its sites, which is 5% of its Si sites", "composition, at.%": {"V": 34.4, "Si": 65.6}, "the perfect crystal": "VSi2 (C40), P6_222 (180)", "series": ["The residual resistivity of VSi2 (C40) with vacancies on sites of Si", "The residual resistivity of VSi2 (C40) with defects, about 3 for each 100 of all the crystal's sites", "The residual resistivity of silicides with vacancies on sites of Si, about 3 for each 100 of all the crystal's sites"], "method": "The Kubo–Greenwood formula, summed by our own script on the levels and velocities of plane-wave PAW DFT in VASP 6.6.1, in PBEsol, r²SCAN and LDA, all on structures that PBEsol relaxed at 400 eV on 2×2×2 k-points. Each method has one self-consistent run on each cell, on 8 other inequivalent k-points, at 400 eV, with a Gaussian smearing of 0.1 eV and the PBE PAW datasets Si and V_pv. The moments are collinear and began parallel, but were free to turn over, and no other magnetic order was tried. Each spin's resistivity is fitted alone, and the two are combined in parallel, as if no spin flipped. PBEsol comes first, since r²SCAN tends to overestimate metals' moments. Since weak moments are easily lost, each run's charge first settled without spin, and moments of 1.2 μB on each V then had 20 steps of plain mixing, before Pulay's. The atoms' relaxation lacked that care, and may have had smaller moments or none. The perfect crystal was run without spin. A periodic cell conducts perfectly by itself, so each one's conductivity, as a mean over directions, was summed with an added scattering rate η of 0.1 to 0.5 eV (a Lorentzian's half width), and fitted to 1/(ρ + aη) + cη. The result is the cells' mean ρ, and the extrapolation is our own. The atoms are at rest, so it leaves out phonons, as well as grain boundaries, surfaces, spin–orbit coupling and localisation beyond the cell.", "structures found by": "Three supercells of different shapes each had 63 V and 126 Si sites. In each, 6 random Si atoms were taken out. Each cell was shaken and relaxed on the learned potential PET-MAD, and PBEsol then relaxed its atoms and its cell. The disorder is frozen in, and wasn't annealed. We didn't calculate whether the crystal would hold so much, or would hold it in this form, so a real film may instead have other defects, clusters or a second phase.", "our tests": "We compared about 680 of our results with about 3 defects for each 100 sites, in PBEsol, with the dilute limit by another method and program, which they needn't match exactly. In hosts with ample carriers, about 530 defects with no spin gave a median of 0.99 times that limit, with four fifths between 0.78 and 1.22 times, and all between 0.3 and 2.5. Another 70 weak scatterers, whose limit is under 5 µΩ·cm, gave 0.8 to 2.3 times, and 34 that were run with spin 0.2 to 1.9. In semimetals and other hosts with few carriers, 46 gave 0.1 to 3.3 times. That leaves out the cases that we call unresolved and ten whose guests lay in another place, and no larger amount was compared. The functionals share these errors, so their spread is no bound on them.", "lab check": "This method narrowly passed its lab check on crystals. r²SCAN (or PBEsol, for three with moments) was off by a factor of 1.32 on average, where our limit for passing is 1.35, against the measured residual resistivities of 21 crystals with 2 to 26% of vacancies or solutes. It gave 0.6 to 1.3 times the measured value, but 3.5 times for one nitride whose perfect crystal is unstable. It put in the right order all ten pairs that differ only in amount, and whose measured values differ by over 20%. None had interstitials or exchanged atoms, and none was of NiAl, TiN, Ru, Mo, Rh or Ir.", "doubts": ["Its moments began parallel, and its electrons' spins never flip. Unaligned moments or spin–orbit coupling could raise the value. r²SCAN tends to overestimate metals' moments.", "Some of these results are doubtful; see the notes after them."], "results": {"PBEsol": {"the residual resistivity, in µΩ·cm": 126, "the same from each cell alone, µΩ·cm": [127, 134, 119], "the same from η of 0.2 to 0.6 eV, µΩ·cm": 138, "the same for each spin alone, along the starting moments and against them, as a mean over the cells with spin, µΩ·cm": [250, 250], "the same for the perfect crystal, which should give zero, µΩ·cm": 18.7, "states at the Fermi level, per eV and atom": 0.49, "the perfect crystal's states there": 0.72, "mean and largest size of an atom's moment, μB": [0.0, 0.11], "each cell's net moment and the sum of its atoms' moments' sizes, μB": [[0.0, 0.0], [0.0, 0.0]]}, "r²SCAN": {"the residual resistivity, in µΩ·cm": 129, "the same from each cell alone, µΩ·cm": [128, 136, 122], "the same from η of 0.2 to 0.6 eV, µΩ·cm": 141, "the same for each spin alone, along the starting moments and against them, as a mean over the cells with spin, µΩ·cm": [260, 260], "the same for the perfect crystal, which should give zero, µΩ·cm": 17.2, "states at the Fermi level, per eV and atom": 0.44, "the perfect crystal's states there": 0.66, "mean and largest size of an atom's moment, μB": [0.02, 0.8], "each cell's net moment and the sum of its atoms' moments' sizes, μB": [[2.2, 5.1], [2.2, 4.1], [2.6, 3.2]]}, "LDA": {"the residual resistivity, in µΩ·cm": 127, "the same from each cell alone, µΩ·cm": [128, 134, 119], "the same from η of 0.2 to 0.6 eV, µΩ·cm": 138, "the same for each spin alone, along the starting moments and against them, as a mean over the cells with spin, µΩ·cm": [250, 250], "the same for the perfect crystal, which should give zero, µΩ·cm": 18.9, "states at the Fermi level, per eV and atom": 0.5, "the perfect crystal's states there": 0.72, "mean and largest size of an atom's moment, μB": [0.0, 0.0], "each cell's net moment and the sum of its atoms' moments' sizes, μB": [[0.0, 0.0], [0.0, 0.0], [0.0, 0.0]]}}, "the methods' range, as % of their mean": 2, "the resistivity over the number of defects for each 100 of all the sites, µΩ·cm": {"PBEsol": 40, "r²SCAN": 41, "LDA": 40}, "each element's rough share of the states at the Fermi level within the atoms' spheres, in PBEsol, %": {"V": 93, "Si": 7}, "the relaxed cells, in PBEsol": {"density, g/cm³": 4.67, "the perfect crystal's density, g/cm³": 4.76, "swelling over the perfect crystal with as many sites, % by volume (unsure by 0.5 points or more)": -0.7, "the largest principal strain of any cell against the perfect crystal, at equal volumes, % (unsure by up to 2 points)": 0.3, "rms move of the atoms from their sites, Å": 0.06, "shortest and typical distance from an atom of the first element to the nearest of the second, Å": {"V–V": [2.97, 3.04], "V–Si": [2.42, 2.46], "Si–Si": [2.39, 2.46]}}, "the first cell": {"vectors, Å": [[-11.309, 3.918, 0.0], [2.259, 3.911, -12.592], [-6.778, -11.733, -6.295]], "atoms, Å": [["Si", -9.06, -1.28, -15.75], ["Si", -12.49, -0.64, -13.74], ["Si", -12.41, -4.54, -5.27], ["Si", -11.43, -2.53, -15.73], ["Si", -7.9, -3.27, -13.65], ["Si", -12.47, -7.18, -5.23], ["Si", -6.78, -5.08, -9.44], ["Si", -10.19, -4.55, -7.33], ["Si", -7.89, -4.51, -11.51], ["Si", -9.04, -6.55, -9.44], ["Si", -5.63, -7.2, -7.32], ["Si", -7.93, -7.17, -11.54], ["Si", -4.42, -1.35, -15.75], ["Si", -7.93, -0.63, -13.65], ["Si", -7.89, -4.52, -5.28], ["Si", -6.77, -2.62, -15.74], ["Si", -3.34, -3.26, -13.73], ["Si", -7.93, -7.18, -5.26], ["Si", -12.45, -0.57, -7.25], ["Si", -10.09, -0.68, -11.43], ["Si", -11.2, -2.53, -9.45], ["Si", -7.87, -3.17, -7.48], ["Si", -10.18, -3.24, -11.52], ["Si", -9.05, -1.26, -3.17], ["Si", -10.21, 3.27, -13.66], ["Si", -10.28, -0.59, -5.25], ["Si", -11.31, -2.64, -3.13], ["Si", -5.61, 0.63, -13.64], ["Si", -10.18, -3.25, -5.23], ["Si", -13.54, -1.27, -9.41], ["Si", -5.67, -4.51, -7.37], ["Si", -3.38, -4.52, -11.56], ["Si", -4.53, -6.53, -9.43], ["Si", -12.41, -3.24, -7.37], ["Si", -14.72, -3.25, -11.54], ["Si", -13.64, -1.34, -3.19], ["Si", -3.37, -0.67, -13.67], ["Si", -3.35, -4.54, -5.23], ["Si", -10.16, 0.61, -13.58], ["Si", -14.75, -3.26, -5.15], ["Si", -4.63, -1.37, -9.45], ["Si", -7.95, -0.7, -7.44], ["Si", -5.65, -0.66, -11.52], ["Si", -3.32, -3.27, -7.31], ["Si", -5.74, -3.22, -11.42], ["Si", -4.51, -1.27, -3.14], ["Si", -5.67, 3.27, -13.64], ["Si", -5.66, -0.63, -5.24], ["Si", -6.79, -2.64, -3.15], ["Si", -1.08, 0.65, -13.69], ["Si", -5.69, -3.26, -5.25], ["Si", -6.78, 2.65, -9.46], ["Si", -10.16, 3.25, -7.35], ["Si", -7.9, 3.27, -11.54], ["Si", -9.06, 1.18, -9.45], ["Si", -5.63, 0.64, -7.33], ["Si", -7.93, 0.61, -11.51], ["Si", -6.87, 2.66, -3.27], ["Si", -10.21, 3.28, -1.04], ["Si", -9.03, 1.31, -3.18], ["Si", -5.64, 0.64, -1.05], ["Si", -7.93, 0.73, -5.29], ["Si", -11.3, 2.64, -9.45], ["Si", -3.42, -0.64, -7.38], ["Si", -1.12, -0.64, -11.56], ["Si", -2.27, -2.63, -9.47], ["Si", -10.18, 0.61, -7.36], ["Si", -12.44, 0.62, -11.59], ["Si", -11.31, 2.59, -3.16], ["Si", -3.4, -0.64, -1.05], ["Si", -1.13, -0.79, -5.24], ["Si", -2.18, -2.68, -3.26], ["Si", -7.89, 4.56, -13.65], ["Si", -2.26, 2.63, -9.44], ["Si", -5.71, 3.26, -7.32], ["Si", -3.37, 3.27, -11.54], ["Si", -4.51, 1.26, -9.43], ["Si", -1.09, 0.61, -7.32], ["Si", -3.42, 0.62, -11.55], ["Si", -9.03, -9.11, -9.45], ["Si", -12.48, -8.48, -7.38], ["Si", -10.15, -8.45, -11.54], ["Si", -4.53, 1.29, -3.14], ["Si", -1.1, 0.65, -1.06], ["Si", -3.4, 0.62, -5.25], ["Si", -11.3, -5.16, -15.74], ["Si", -14.72, -4.55, -13.64], ["Si", -12.41, -4.54, -17.84], ["Si", -6.82, 5.18, -9.39], ["Si", -10.16, -7.17, -13.63], ["Si", -5.68, 4.56, -11.53], ["Si", -11.32, -5.17, -9.44], ["Si", -14.71, -4.51, -7.32], ["Si", -12.41, -4.53, -11.54], ["Si", -13.59, -6.56, -9.47], ["Si", -10.17, -7.18, -7.34], ["Si", -12.56, -7.23, -11.54], ["Si", -9.05, 6.57, -9.43], ["Si", -7.93, -8.46, -13.63], ["Si", 1.16, 3.29, -11.53], ["Si", 0.0, 1.28, -9.44], ["Si", -7.91, 4.48, -7.23], ["Si", -10.2, 4.56, -11.54], ["Si", -15.83, -5.17, -9.43], ["Si", -7.93, -8.46, -7.34], ["Si", -5.63, -8.47, -11.54], ["Si", -6.76, -10.48, -9.47], ["Si", -14.68, -7.17, -7.34], ["Si", -10.07, 4.49, -5.26], ["Si", -5.67, -4.51, -13.58], ["Si", -5.6, -8.46, -5.15], ["Si", -4.4, -6.44, -15.75], ["Si", -12.45, -3.23, -13.66], ["Si", -14.68, -3.23, -17.82], ["Si", -6.76, -5.18, -15.72], ["Si", -10.21, -4.53, -13.63], ["Si", -7.9, -4.55, -17.83], ["Si", -9.04, -6.53, -15.73], ["Si", -5.61, -7.16, -13.66], ["Si", -1.16, 4.55, -11.54], ["V", -14.67, -5.85, -5.27], ["V", -10.17, -1.96, -13.64], ["V", -9.05, -3.9, -15.73], ["V", -10.18, -5.86, -11.53], ["V", -7.91, -5.87, -7.36], ["V", -6.78, -7.81, -9.44], ["V", -10.17, -5.87, -5.24], ["V", -5.65, -1.95, -13.64], ["V", -4.6, -3.91, -15.73], ["V", -12.44, -1.94, -11.55], ["V", -10.17, -1.96, -7.32], ["V", -9.11, -3.99, -9.43], ["V", -12.42, -2.0, -5.24], ["V", -7.9, 1.96, -13.63], ["V", -6.77, 0.0, -15.74], ["V", -5.64, -5.86, -11.53], ["V", -3.4, -5.87, -7.31], ["V", -13.57, -3.9, -9.44], ["V", -5.67, -5.85, -5.3], ["V", -12.4, 1.95, -13.64], ["V", -11.23, 0.01, -15.74], ["V", -7.92, -1.95, -11.61], ["V", -5.64, -1.95, -7.32], ["V", -4.47, -3.93, -9.43], ["V", -7.93, -1.94, -5.25], ["V", -3.38, 1.95, -13.65], ["V", -4.52, -3.85, -3.17], ["V", -10.18, 1.97, -11.54], ["V", -7.9, 1.93, -7.41], ["V", -6.73, 0.09, -9.43], ["V", -10.18, 1.94, -5.27], ["V", -7.92, 1.95, -1.05], ["V", -6.79, 0.01, -3.15], ["V", -3.39, -1.95, -11.56], ["V", -1.13, -1.95, -7.39], ["V", -11.36, 0.03, -9.45], ["V", -3.46, -1.93, -5.25], ["V", 1.13, 1.96, -13.63], ["V", -11.31, -0.03, -3.12], ["V", -5.66, 1.95, -11.53], ["V", -3.38, 1.96, -7.34], ["V", -2.25, -0.01, -9.45], ["V", -5.6, 1.93, -5.25], ["V", -10.18, -9.77, -7.34], ["V", -2.25, 0.0, -3.15], ["V", -7.91, 5.87, -11.53], ["V", -12.44, -5.85, -13.63], ["V", -4.52, 3.92, -9.43], ["V", -14.7, -5.8, -11.53], ["V", -12.46, -5.87, -7.35], ["V", -11.3, -7.82, -9.46], ["V", -1.13, 1.95, -11.55], ["V", 1.13, 1.96, -7.34], ["V", -9.05, 3.91, -9.45], ["V", -1.12, 1.94, -5.25], ["V", -5.65, -9.78, -7.34], ["V", -9.06, 3.93, -3.11], ["V", -5.66, -5.87, -17.84], ["V", -3.42, -5.84, -13.62], ["V", -13.57, -3.96, -15.74], ["V", -10.17, -5.87, -17.84], ["V", -7.92, -5.85, -13.62], ["V", -6.78, -7.81, -15.74]]}, "notes_on_the_results": {"doubts": ["The perfect crystal should give zero, but gives 19 µΩ·cm in PBEsol, 17 µΩ·cm in r²SCAN and 19 µΩ·cm in LDA, as the fit can take low transitions between a crystal's own bands for scattering. This value may be too high by about as much.", "The perfect crystal has few or slow carriers, which so few k-points sample poorly, so with few or weak defects the value may be off severalfold."]}, "run_times": ["relaxations with the learned potential PET-MAD, and not DFT, 4 runs (183 to 189 atoms): 37 to 39 s each on 4 vCPUs (AMD EPYC, Intel Xeon).", "PBEsol test for moments, in VASP, 4 runs (183 to 189 atoms): 1,002 to 1,896 s each on 32 vCPUs (AMD EPYC, Intel Xeon).", "PBEsol relaxation, in VASP, 4 runs (183 to 189 atoms): 495 to 3,642 s each on 32 vCPUs (AMD EPYC).", "r²SCAN single point with optical matrix elements, in VASP, 6 runs (183 to 189 atoms): 1,369 to 11,972 s each on 32 vCPUs (AMD EPYC, Intel Xeon).", "PBEsol single point with optical matrix elements, in VASP, 6 runs (183 to 189 atoms): 1,446 to 4,992 s each on 32 vCPUs (AMD EPYC).", "LDA single point with optical matrix elements, in VASP, 6 runs (183 to 189 atoms): 812 to 5,112 s each on 32 vCPUs (AMD EPYC, Intel Xeon)."]}